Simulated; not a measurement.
{"property": "core-level binding energies and their shifts (XPS)", "surface": "bare NiAl(110)", "species": "NH3 (ammonia), adsorbed whole. Its N is bonded to 1 Al of the surface.", "structure_from": "r²SCAN+rVV10 in our DFT code relaxed it, after a search with a learned potential. It's the lowest structure found in which the adsorbate stays whole, and its reactions, which may lead lower, weren't searched for. In that functional it lies at -0.97 eV from the clean slab and the free adsorbate.", "series": ["Core levels after adsorption of the hydrides of C, N, O and F on bare NiAl(110), changing the element", "Core levels after adsorption of the hydrides of group 15 on bare NiAl(110), changing the element", "Core levels after adsorption of ammonia and the methylamines on bare NiAl(110), changing the number of methyl groups", "Core levels after adsorption of ammonia and the primary amines, RNH2, on bare NiAl(110), changing the group R", "Core levels after adsorption of NHx on bare NiAl(110), changing the number of H", "Core levels after adsorption of NH3 on bare silicides and aluminides, changing the compound"], "slab": "The slab was cut from the bulk crystal, with 4 atomic layers. The lowest 2 are held at the bulk's places. Here its cell has 32 Ni, 32 Al, N and 3 H in all, on 0.92 nm², which makes 1.08 of the added species per nm².", "definition": "A binding energy is the energy that takes one electron out of that atom's core shell, with the other electrons relaxed and the nuclei held, as in the main line of an X-ray photoelectron spectrum (XPS). It counts from the Fermi level. For a shift from a gas, the clean face's work function is added. A shift is this line less the other, so that a positive one is a higher binding energy. Its initial-state part is the change in the depth of the shell's Kohn–Sham level without a hole, and its final-state part is the rest, which is negative where the hole is better screened. Satellites, multiplets and vibrations are left out.", "method": "Plane-wave PAW DFT in VASP 6.6.1, in r²SCAN, RPBE and PBEsol, all on that one structure, with a cutoff of 450 eV, real-space projectors, Gaussian smearing of 0.15 eV, a Γ-centred 3×3 mesh, and the Coulomb kernel cut off across the vacuum. The PAW files are Ni, Al_GW, N_GW and H. Each energy is the difference of two self-consistent total energies, with and without the hole (ΔSCF). The hole is spherical and has no spin, and the rest of the core is frozen. The runs have no spin. The electron goes to the Fermi level. Our own classical correction, for a charge and its mirror image with the calculated dipole, takes out the repulsion of the hole's periodic images. Charges are Bader's, from critic2, and count the hole's own. They're only a rough guide to a shift, since a hole makes its atom's basin swell, and the border between two atoms of one element moves easily. So a species' gain of Bader electrons overstates what the hole draws from the slab, most of all where its atom is bonded to the surface. A bond here is a distance within about 0.4 Å of the sum of two covalent radii.", "scale": "The calculation gives only differences, so each functional is made to match one measured line of each element, which no shift depends on: N 1s at 405.52 eV in NH3 gas (as given by Jana and Herbert, 2023); Al 2p3/2 at 72.7 eV from the Fermi level in aluminium (as given by Preobrajenski et al., 2021); Ni 2p3/2 at 852.8 eV from the Fermi level in NiAl (as given by Hsu et al., 1988).", "known_errors": "Our lab check was on faces of metals, clean and with atoms or small molecules. r²SCAN missed 19 measured shifts of the substrate's own top atoms by 0.07 eV on average, or 20% of their mean size (RPBE by 0.06 eV and PBEsol by 0.06 eV), and by 0.1 at most, and had the right sign in 15 of the 15 of 0.2 eV or more. It missed 34 binding energies by 0.20 eV on average, or 0.05% (RPBE by 0.26 eV and PBEsol by 0.27 eV), and by 0.7 at most. In a change of those from one species or surface to another it missed by 0.29 eV, or 23% of the changes' mean size. That met our own marks. It had no case like this one, with such a species on this sort of substrate, so these values' errors may be larger. The scale of Al is set in a metallic crystal, and carries over to other materials less well. On such scales r²SCAN's binding energies of gases were off from measurements by -0.1 to +0.1 eV for Sn, -1.2 to -0.3 eV for Ti, -1.1 to -0.3 eV for Cr, +0.3 to +0.4 eV for Fe and +0.2 to +0.9 eV for Co (at most 0.3%), and no other element was tested. A distance between such a line and another element's has that error too, and shifts between like compounds should be surer. On the molecules by which we chose the PAW files, r²SCAN's shifts differed on average from those of all-electron PySCF, whose whole core relaxes, by 0.04 eV for N (1%; 8 molecules; 0.02 eV in the final-state part alone), 0.15 eV for Al (6%; 6 molecules; 0.09 eV in the final-state part alone) and 0.08 eV for Ni (8%; 3 molecules; 0.23 eV in the final-state part alone). In tests on Al, Cu or Ru, a line moved by 0.02 eV on average and 0.07 at most with the holes twice as far apart, at the same coverage (6 holes, in PBEsol); by 0.01 eV on average and 0.02 at most with a finer k-mesh (6 holes, in PBEsol); by 0.04 eV on average and 0.14 at most with a cutoff of 600 eV and exact projectors (6 holes, in r²SCAN). At the top of a tall species the holes' distance moved one by 0.11 eV. No thicker slab of a metal was tested. No shift of a surface species from a free molecule was checked against measurements, and such a one also has the error of the face's vacuum level. The lines are for this coverage, and include the field of the species in the other cells. In three PBEsol tests outside metals, a quarter of the coverage moved a line by 0.14 to 0.37 eV, or 14 to 27% of the species' change to the vacuum level. A line also depends on its structure: bonds 0.02 Å shorter moved one molecule's Hf 4f by 0.22 eV.", "substrate": {"about": "Its own lines are of a hole in a supercell of 128 atoms of the bulk crystal, at the slab's calculated lattice. The scales' crystals have lattices of their own, so even a pure metal's line can differ a little from the one that sets its scale.", "binding_energy_eV": {"Ni 2p3/2": {"r²SCAN": 852.87, "RPBE": 852.87, "PBEsol": 852.87}, "Al 2p3/2": {"r²SCAN": 72.42, "RPBE": 72.48, "PBEsol": 72.46}}, "clean_face's_work_function_eV": {"r²SCAN": 4.83, "RPBE": 4.62, "PBEsol": 4.81}, "work_function_with_the_species_in_r²SCAN_eV": 3.74}, "lines": [{"line": "N 1s", "atom": "N1", "which_is": "N in NH3, bonded to 3 H, and to Al of the surface", "atoms_like_it_with_itself": 1, "bond_lengths_ang": {"H": [1.02, 1.02, 1.02], "surface Al": [2.07]}, "height_over_the_clean_face's_outermost_heavy_atom_ang": 2.2, "binding_energy_eV": {"r²SCAN": 400.62, "RPBE": 400.55, "PBEsol": 400.52}, "shifts": [{"from": "free NH3's N bonded to 3 H", "eV": {"r²SCAN": -0.07, "RPBE": -0.35, "PBEsol": -0.19}, "initial-state_part_in_r²SCAN_eV": 3.12, "final-state_part_in_r²SCAN_eV": -3.19}], "in_r²SCAN": {"bader_charge_without_and_with_the_hole_e": [-1.39, -1.47], "species'_gain_of_bader_electrons_with_the_hole": 0.42, "correction_for_the_hole's_images_already_included_eV": -0.02}}, {"line": "Al 2p3/2", "atom": "Al2", "which_is": "surface Al bonded to 6 Ni and 2 Al, and to N of the species", "atoms_like_it_with_itself": 1, "bond_lengths_ang": {"Ni": [2.51, 2.52, 2.52, 2.52, 2.67, 2.67], "Al": [2.88, 2.89], "species N": [2.07]}, "height_over_the_clean_face's_outermost_heavy_atom_ang": 0.2, "binding_energy_eV": {"r²SCAN": 72.8, "RPBE": 72.84, "PBEsol": 72.82}, "shifts": [{"from": "the substrate's own line", "eV": {"r²SCAN": 0.37, "RPBE": 0.36, "PBEsol": 0.37}, "initial-state_part_in_r²SCAN_eV": 0.45, "final-state_part_in_r²SCAN_eV": -0.08}], "in_r²SCAN": {"bader_charge_without_and_with_the_hole_e": [1.77, 0.34], "correction_for_the_hole's_images_already_included_eV": 0.0}}], "agreement_of_the_functionals": {"shifts_whose_sign_they_agree_on": 1, "shifts_whose_sign_they_disagree_on": 0, "other_shifts_within_0.1_eV_of_zero_in_one_or_more": 1, "their_mean_span": "0.15 eV, or 67% of the shifts' mean size"}, "clean_face's_top_atoms'_binding_energies_in_r²SCAN_eV": ["Al bonded to 6 Ni and 4 Al, 0.0 Å deep: 72.25", "Al bonded to 8 Ni and 6 Al, 2.1 Å deep: 72.27"], "structure": {"about": "In Å, with z along the outward normal. The atoms with lines are numbered, and the rest of the species and the slab's nearest atoms follow.", "cell_ang": [[11.43, 0.0, 0.0], [-5.715, 8.082, 0.0], [0.0, 0.0, 19.0]], "atoms": ["N1 0.00 0.00 0.00", "Al2 -0.03 0.02 -2.07", "H 0.75 -0.61 0.33", "H -0.88 -0.36 0.37", "H 0.15 0.94 0.37", "Ni -1.47 2.05 -2.46", "Ni -1.47 -2.00 -2.46", "Ni 1.42 -2.00 -2.46", "Ni 1.42 2.05 -2.46", "Ni -1.43 0.02 -4.34", "Ni 1.38 0.02 -4.34", "Al -2.90 0.03 -2.27", "Al 2.85 0.02 -2.27", "Al -0.02 -2.00 -4.34", "Al -0.02 2.05 -4.34"]}, "run_times": ["the ground state of a slab in VASP, in PBEsol and then RPBE and then r²SCAN (68 atoms): 1,667 s on 16 vCPUs (AMD EPYC).", "a core hole of a slab in VASP, in PBEsol and then RPBE and then r²SCAN, 2 runs (68 atoms): 708 to 1,124 s each on 16 vCPUs (AMD EPYC)."]}